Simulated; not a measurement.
{"material": "amorphous SiO₂/largely crystalline HfO₂ with an oxide layer of 75% P and 25% Ga", "family": "dipole layers between amorphous silica and largely crystalline hafnia", "design": {"dopant": "P", "codopant": "Ga", "share": 25}, "added_cations_1e14_per_cm2": {"Ga": 1.81, "P": 5.44}, "method": "Learned potentials made this structure. NEP89 quenched the two films, and PET-MAD relaxed them, and then, with every mass set to 25 u, melted the middle of the stack at 5000 K, held it at 3200 K for 4.5 ps, cooled it to 1400 K in 9 ps and then to 100 K, and relaxed it. r²SCAN at 500 eV (PAW, Γ point, dipole correction) then relaxed it for up to 12 steps, towards 0.12 eV/Å. Atoms tagged 0 stayed where the potentials put them, and those tagged 2 moved as one body. The undoped stacks' and crystalline oxides' values were calculated beforehand in the DFT code, with the same PAW files. A threshold shift is the vacuum step of a blank, which is the same stack with a layer of HfO₂, less this stack's. In trials with P alone, no chain of bonds joined the silica to the hafnia in 3 of 16 cells. The shift of such a cell is that of two separate faces with the oxide between them, and not of a bonded gate stack.", "check_against_measurements": "This method missed its check: for six elements, differences between mean shifts were 0.32 V off, where 0.25 was allowed and predicting no change gives 0.44. That supports a large change's direction, and not its size. The other quantities are unchecked. No measured shift was compared for Ga. No measured shift was compared for P.", "limits": "There is no silicon channel, gate metal or fixed charge, and the layer was put at the interface by hand. The potentials have no explicit long-range electrostatics. PET-MAD's energies favour large dipoles more than r²SCAN's do, so it probably exaggerates differences between layers. The slab's free faces can set its gap. The melt's height is fixed by an assumed volume for each oxide, which the added thickness mostly repeats.", "note": "This is one small glass. Its step scatters from glass to glass by 0.6 to 1.2 V, depending on the layer, so only the mean of many is a prediction. A state's shares are as the DFT code divides it among the atoms, and another division would give other shares.", "zero_of_the_shifts": "The blank only adds HfO₂ to HfO₂, which should shift nothing, yet its vacuum step lies 0.26 ± 0.05 V from that of the stack with no layer, for an unknown cause. So the zero of these shifts is unsure by about that much, and those from the blank were mostly more negative than the measured ones.", "threshold_shift_of_all_cells_V": {"mean": -0.287, "standard_error": 0.1, "cells": 124, "mean_from_the_stack_with_no_layer": -0.021}, "r2SCAN": {"vacuum_step_hafnia_less_silica_eV": -1.363, "slab_gap_eV": 3.277, "highest_filled_state_shares": {"O": 0.95, "Si": 0.0, "Hf": 0.01, "P": 0.04, "Ga": 0.0}, "lowest_empty_state_shares": {"O": 0.41, "Si": 0.0, "Hf": 0.54, "P": 0.0, "Ga": 0.05}, "threshold_shift_V": -0.26, "largest_force_left_eV_per_angstrom": 0.767, "dopants": {"Ga": {"effective_coordination_number": 3.94, "oxygen_bond_angstrom": 1.895, "share_of_its_oxygens_on_Si": 0.33, "share_of_its_oxygens_on_Hf": 0.56}, "P": {"effective_coordination_number": 3.86, "oxygen_bond_angstrom": 1.539, "share_of_its_oxygens_on_Si": 0.0, "share_of_its_oxygens_on_Hf": 0.76}}, "Si_O_Si_bridges": 47, "oxygens_on_one_Si": 2, "O_O_bonds": 0}, "structure_from_the_learned_potentials": {"cell_angstrom": [10.5, 10.5, 30.0], "elements": "O Si O Si O O O Si Si Si Si O O O O O O O Si O O O O O O O O Si Si O O O Si Si Si Si O O O O O Si O Si Si O O Si O O O Si Si Si O O Si O O O O O O O O O O Si Si O O Si O O O O Hf O Hf O Hf O O O O O O O Hf O O O O Hf O Hf Hf Hf Hf Hf O O O O O O O O Hf Hf O O O O O O O O Hf Hf O O Hf O Hf O O Hf O Hf O Hf O O Hf O Hf O Hf Hf O Hf O O P O O O O O P O O P O P O O O O O O O O P Ga O P O Ga", "tags": "11100011011101111000110011011101001011001111000111100000000100000100000112211211111112122112122122112222121111211122211212222222211211212212112211111111111111111111111111", "positions_angstrom": [[8.224, 5.384, 12.507], [3.429, 2.051, 12.049], [6.523, 2.32, 10.058], [8.991, 2.382, 6.415], [5.299, 9.043, 7.315], [9.316, 6.219, 5.329], [1.763, 0.007, 10.39], [8.89, 0.662, 11.532], [4.609, 7.704, 7.898], [2.008, 4.677, 11.56], [6.378, 2.247, 11.682], [2.442, 0.96, 12.746], [9.418, 9.768, 7.677], [10.384, 1.145, 11.965], [6.898, 5.555, 9.571], [2.823, 6.013, 12.015], [4.354, 5.124, 9.606], [3.86, 3.095, 8.203], [1.38, 1.75, 6.774], [6.755, 5.609, 5.322], [2.872, 5.671, 14.792], [4.913, 7.603, 9.488], [10.026, 8.776, 5.328], [5.055, 3.831, 6.063], [6.336, 3.765, 12.131], [8.773, 1.011, 9.94], [8.08, 2.36, 7.769], [5.487, 6.168, 10.03], [9.619, 5.605, 11.679], [9.958, 7.119, 12.086], [10.437, 7.407, 7.527], [7.636, 1.399, 12.254], [5.292, 5.45, 5.996], [2.692, 6.386, 6.346], [2.675, 0.929, 9.45], [8.342, 5.941, 8.955], [5.686, 5.473, 13.921], [9.427, 5.471, 10.051], [0.071, 2.704, 6.688], [8.96, 0.892, 5.711], [2.012, 4.388, 9.939], [1.244, 0.245, 11.916], [0.43, 4.7, 12.008], [10.116, 8.592, 11.52], [9.948, 10.167, 6.179], [8.339, 5.241, 7.514], [8.464, 3.611, 5.496], [7.53, 1.525, 9.049], [8.806, 9.541, 11.699], [0.845, 9.246, 12.357], [4.979, 1.673, 12.308], [4.161, 2.634, 6.681], [5.199, 0.071, 7.83], [8.218, 5.172, 5.895], [0.951, 0.298, 6.176], [2.693, 2.35, 6.009], [10.4, 7.28, 5.896], [2.547, 5.174, 7.44], [3.906, 0.121, 8.808], [10.395, 8.543, 9.91], [8.208, 7.57, 8.796], [5.4, 6.366, 7.362], [3.919, 6.022, 5.312], [6.625, 0.3, 8.537], [1.715, 1.569, 8.338], [3.258, 2.042, 10.452], [4.995, 1.237, 6.703], [9.597, 8.398, 8.527], [3.162, 4.442, 8.767], [3.12, 7.67, 7.24], [1.366, 6.71, 5.495], [6.606, 5.261, 12.588], [5.608, 1.041, 19.008], [1.831, 9.801, 24.684], [1.832, 6.304, 24.688], [3.565, 3.978, 16.482], [4.357, 4.523, 20.556], [1.83, 2.801, 24.684], [6.619, 7.993, 20.307], [0.225, 6.344, 20.954], [4.38, 1.211, 20.474], [5.344, 6.381, 21.055], [2.506, 7.755, 19.685], [8.358, 1.54, 19.215], [7.122, 1.163, 15.533], [4.236, 4.554, 22.674], [0.204, 4.473, 19.277], [9.486, 4.559, 22.673], [2.982, 8.052, 24.259], [5.164, 8.034, 18.972], [8.15, 6.57, 20.828], [9.49, 8.051, 22.675], [3.492, 10.017, 17.916], [2.979, 1.052, 24.256], [6.757, 1.054, 22.871], [1.219, 6.274, 18.95], [0.396, 9.802, 23.154], [5.647, 6.303, 23.158], [1.586, 9.708, 19.114], [9.554, 8.088, 20.492], [9.483, 1.058, 22.672], [1.511, 4.554, 22.87], [9.522, 9.806, 24.622], [9.52, 2.806, 24.624], [3.483, 9.53, 15.586], [9.524, 6.303, 24.63], [8.162, 9.507, 20.599], [0.247, 8.219, 18.847], [7.573, 9.234, 15.667], [9.275, 4.808, 20.615], [6.761, 4.555, 22.868], [3.418, 2.388, 18.49], [3.002, 10.156, 20.507], [2.961, 2.728, 20.877], [4.232, 1.053, 22.674], [7.083, 6.303, 24.687], [4.273, 9.804, 24.632], [10.357, 2.798, 21.042], [4.867, 8.5, 16.95], [8.228, 1.054, 24.256], [0.273, 9.703, 20.993], [4.273, 6.301, 24.627], [8.232, 8.052, 24.258], [1.516, 8.053, 22.868], [2.979, 4.551, 24.258], [7.08, 2.805, 24.685], [6.763, 8.052, 22.87], [5.643, 2.804, 23.158], [7.082, 9.802, 24.685], [9.533, 0.888, 20.54], [8.867, 0.273, 16.786], [5.644, 9.802, 23.159], [5.924, 8.284, 15.289], [5.46, 9.586, 21.069], [0.394, 2.804, 23.155], [4.281, 6.458, 16.73], [8.23, 4.554, 24.258], [1.508, 1.053, 22.867], [1.48, 2.973, 19.56], [0.396, 6.304, 23.158], [5.493, 2.89, 21.071], [7.085, 1.2, 17.749], [4.238, 8.059, 22.677], [4.27, 2.803, 24.626], [2.841, 2.73, 17.128], [9.514, 2.233, 15.089], [0.732, 1.054, 19.347], [2.907, 3.558, 12.44], [6.451, 9.734, 17.274], [8.53, 7.534, 16.254], [3.15, 5.571, 16.282], [1.33, 10.259, 16.948], [6.84, 3.246, 17.343], [6.801, 4.422, 18.277], [2.648, 4.944, 19.608], [8.71, 1.046, 15.361], [7.981, 7.812, 18.665], [7.763, 4.255, 19.446], [9.675, 6.106, 17.996], [1.883, 5.876, 17.053], [3.121, 1.475, 16.175], [5.409, 4.704, 18.798], [8.795, 10.292, 14.4], [5.733, 6.303, 11.634], [2.779, 10.426, 16.578], [3.892, 8.46, 20.665], [7.247, 5.728, 17.442], [8.429, 6.807, 17.581], [1.391, 3.008, 17.36], [3.995, 5.725, 13.349]]}, "structure_after_r2SCAN": {"cell_angstrom": [10.5, 10.5, 30.0], "elements": "O Si O Si O O O Si Si Si Si O O O O O O O Si O O O O O O O O Si Si O O O Si Si Si Si O O O O O Si O Si Si O O Si O O O Si Si Si O O Si O O O O O O O O O O Si Si O O Si O O O O Hf O Hf O Hf O O O O O O O Hf O O O O Hf O Hf Hf Hf Hf Hf O O O O O O O O Hf Hf O O O O O O O O Hf Hf O O Hf O Hf O O Hf O Hf O Hf O O Hf O Hf O Hf Hf O Hf O O P O O O O O P O O P O P O O O O O O O O P Ga O P O Ga", "tags": "11100011011101111000110011011101001011001111000111100000000100000100000112211211111112122112122122112222121111211122211212222222211211212212112211111111111111111111111111", "positions_angstrom": [[8.267, 5.299, 12.447], [3.43, 2.044, 12.046], [6.516, 2.358, 10.029], [8.991, 2.382, 6.415], [5.299, 9.043, 7.315], [9.316, 6.219, 5.329], [1.785, -0.034, 10.377], [8.907, 0.751, 11.542], [4.609, 7.704, 7.898], [2.075, 4.697, 11.602], [6.361, 2.309, 11.652], [2.48, 0.911, 12.726], [9.418, 9.768, 7.677], [10.437, 1.196, 11.872], [6.912, 5.576, 9.619], [2.909, 6.011, 12.078], [4.375, 5.124, 9.588], [3.86, 3.095, 8.203], [1.38, 1.75, 6.774], [6.755, 5.609, 5.322], [3.513, 6.961, 14.746], [4.914, 7.607, 9.489], [10.026, 8.776, 5.328], [5.055, 3.831, 6.063], [6.23, 3.83, 12.088], [8.754, 1.015, 9.938], [8.08, 2.36, 7.769], [5.484, 6.174, 10.035], [9.654, 5.637, 11.653], [9.836, 7.177, 12.076], [10.437, 7.407, 7.527], [7.669, 1.546, 12.231], [5.292, 5.45, 5.996], [2.692, 6.386, 6.346], [2.673, 0.921, 9.448], [8.342, 5.941, 8.955], [5.844, 5.6, 13.95], [9.46, 5.494, 10.026], [0.071, 2.704, 6.688], [8.96, 0.892, 5.711], [2.049, 4.42, 9.97], [1.262, 0.248, 11.894], [0.495, 4.815, 12.01], [10.06, 8.649, 11.538], [9.948, 10.167, 6.179], [8.339, 5.241, 7.514], [8.464, 3.611, 5.496], [7.52, 1.533, 9.046], [8.788, 9.638, 11.789], [0.81, 9.27, 12.369], [4.993, 1.679, 12.276], [4.161, 2.634, 6.681], [5.199, 0.071, 7.83], [8.218, 5.172, 5.895], [0.951, 0.298, 6.176], [2.693, 2.35, 6.009], [10.4, 7.28, 5.896], [2.547, 5.174, 7.44], [3.906, 0.121, 8.808], [10.341, 8.598, 9.931], [8.208, 7.57, 8.796], [5.4, 6.366, 7.362], [3.919, 6.022, 5.312], [6.625, 0.3, 8.537], [1.715, 1.569, 8.338], [3.253, 2.032, 10.446], [4.995, 1.237, 6.703], [9.597, 8.398, 8.527], [3.162, 4.442, 8.767], [3.12, 7.67, 7.24], [1.366, 6.71, 5.495], [6.665, 5.265, 12.601], [6.616, 2.31, 18.99], [2.796, 11.073, 24.724], [2.797, 7.575, 24.728], [4.289, 5.212, 16.342], [5.347, 5.777, 20.612], [2.794, 4.072, 24.725], [7.599, 9.261, 20.308], [1.223, 7.6, 21.02], [5.437, 2.44, 20.493], [6.303, 7.666, 21.094], [3.462, 9.028, 19.76], [9.388, 2.619, 19.089], [8.124, 2.734, 15.506], [5.201, 5.825, 22.715], [1.286, 5.689, 19.343], [10.451, 5.83, 22.714], [3.947, 9.323, 24.3], [6.082, 9.312, 19.0], [9.097, 7.882, 20.799], [10.454, 9.322, 22.715], [4.433, 11.279, 17.932], [3.943, 2.323, 24.297], [7.722, 2.325, 22.911], [2.243, 7.517, 19.044], [1.361, 11.073, 23.195], [6.612, 7.574, 23.199], [2.578, 10.954, 19.126], [10.579, 9.335, 20.553], [10.448, 2.329, 22.712], [2.476, 5.825, 22.91], [10.487, 11.077, 24.663], [10.485, 4.077, 24.664], [4.468, 10.715, 15.609], [10.489, 7.574, 24.67], [9.143, 10.715, 20.561], [1.221, 9.483, 18.865], [8.666, 10.077, 15.93], [10.288, 6.071, 20.593], [7.726, 5.826, 22.909], [4.361, 3.684, 18.393], [3.999, 11.426, 20.513], [3.994, 3.963, 20.831], [5.197, 2.324, 22.714], [8.048, 7.574, 24.728], [5.238, 11.076, 24.672], [11.311, 4.042, 21.055], [5.789, 9.641, 16.988], [9.193, 2.325, 24.296], [1.245, 10.972, 21.04], [5.238, 7.572, 24.668], [9.197, 9.324, 24.299], [2.481, 9.324, 22.909], [3.944, 5.822, 24.299], [8.045, 4.077, 24.726], [7.728, 9.323, 22.91], [6.608, 4.076, 23.198], [8.047, 11.073, 24.725], [10.497, 2.141, 20.539], [9.726, 1.328, 16.619], [6.609, 11.073, 23.2], [7.071, 9.005, 15.639], [6.446, 10.862, 21.104], [1.358, 4.075, 23.196], [4.934, 7.682, 16.742], [9.195, 5.825, 24.298], [2.472, 2.324, 22.908], [2.483, 4.155, 19.554], [1.36, 7.576, 23.199], [6.496, 4.136, 21.115], [8.051, 2.402, 17.641], [5.203, 9.33, 22.718], [5.235, 4.074, 24.667], [3.689, 3.938, 17.058], [10.578, 2.872, 14.628], [1.703, 2.275, 19.375], [2.869, 3.514, 12.436], [7.263, 11.038, 17.092], [9.841, 8.422, 16.381], [3.832, 6.799, 16.226], [2.283, 11.408, 16.935], [7.77, 4.435, 17.424], [7.77, 5.571, 18.385], [3.684, 6.251, 19.648], [9.483, 2.05, 15.167], [8.722, 9.124, 18.453], [8.726, 5.381, 19.562], [10.477, 7.35, 18.607], [2.588, 7.04, 17.068], [3.997, 2.669, 16.127], [6.394, 5.955, 18.866], [9.178, 11.172, 14.374], [5.711, 6.34, 11.66], [3.728, 11.615, 16.576], [4.874, 9.728, 20.7], [8.293, 6.819, 17.522], [9.392, 7.927, 17.735], [2.238, 4.143, 17.355], [4.233, 6.13, 13.262]]}, "run_times": ["melt and quench of 2 cells with the learned potential PET-MAD, 64 runs (170 atoms): 2,056 to 5,456 s each on 4 vCPUs (AMD EPYC, Intel Xeon).", "r²SCAN relaxation, 127 runs (170 atoms): 117 to 1,226 s each on 16 vCPUs (AMD EPYC, Intel Xeon).", "HSE06 single point, 4 runs (170 atoms): 515 to 1,251 s each on 16 vCPUs (AMD EPYC, Intel Xeon)."]}